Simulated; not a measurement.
{"formula": "MgWO4", "space_group": "P2/c", "property": "quasiparticle band gap", "method": {"name": "G₀W₀ from r²SCAN, without phonons or spin–orbit coupling, but for the values that name the coupling", "program": "dft", "known_error": "In our tests on 47 oxides of early transition metals, G₀W₀ from r²SCAN was nearly always too wide: by 0.3 eV on average against ten band gaps, and by 1.2 against 37 edges of absorption. With Ti, V or Cr that is probably partly because our basis is incomplete."}, "notes": ["For the gap with spin–orbit coupling, each band edge is moved as the coupling moves it in r²SCAN.", "Excitons absorb light below this gap: by some tens of meV in a covalent semiconductor, by up to several tenths of an eV in an oxide, and by 1 to 4 eV where molecular ions or separate groups, such as NO₂⁻ or VO₄³⁻, hold them.", "The DFT code gives the quasiparticle levels, and our own scripts extrapolate them in plane waves and k-points and interpolate them onto a denser mesh of k-points.", "Coordinates of k are in the reciprocal axes of the conventional cell."], "caution": "Some of these results are doubtful; see the notes after them.", "structure": {"cell": {"a": 4.685, "b": 5.687, "c": 4.923, "beta": 90.5}, "sites": [["Mg", "2e", 0, 0.1712, 0.25], ["W", "2f", 0.5, 0.6827, 0.25], ["O", "4g", 0.243, 0.1229, 0.5995], ["O", "4g", 0.284, 0.3925, 0.0634]], "relaxed_in": "r²SCAN", "starting_structure": "a measured one from the Crystallography Open Database"}, "values": {"band_gap_eV": 5.41, "gap_type": "indirect, but nearly direct", "valence_top_at": "zone-boundary point k = (0.5, 0, 0)", "conduction_bottom_at": "zone-boundary point k = (0, 0.5, 0)", "least_direct_gap_eV": 5.44, "least_direct_gap_at": "zone-boundary point k = (0, 0.5, 0)", "numerical_error_eV": 0.06, "quasiparticle_weight_at_valence_top": 0.76, "quasiparticle_weight_at_conduction_bottom": 0.8, "gap_between_the_same_states_in_r²SCAN_eV": 3.8, "gap_between_the_same_states_with_bare_exchange_eV": 14.2, "band_gap_with_spin_orbit_eV": 5.39, "least_direct_gap_with_spin_orbit_eV": 5.42}, "measured": ["Measured: band gap 4.95 eV (77 K, excitation threshold of thermally stimulated luminescence).", "Measured: band gap 4.06 eV (wolframite, monoclinic).", "Measured: optical gap 4.17 eV (at an unstated temperature, by ultraviolet–visible spectroscopy, on a sample made by solid-state reaction)."], "ground_state": {"method": "r²SCAN", "program": "dft", "energy_above_hull_meV_per_atom": 0, "band_gap_eV": 3.8, "band_gap_with_spin_orbit_eV": 3.78, "magnetic_order": "none"}, "notes_on_the_results": {"notes": ["Other k-points, in another valley or along a flat band, lie so near an edge in energy that whether the gap is direct is too close to tell.", "On 32 k-points, with the screening and the empty bands cut off at 100 eV, G₀W₀'s gap is an unconverged 5.29 eV. Extrapolating the mesh, from 16 and 32 points, changes that by −0.01 eV. Extrapolating the basis, by runs with harder PAW files and cutoffs of up to 260 eV on a coarser mesh, and by a remainder that is fitted to higher cutoffs in small cells, changes it by +0.12 eV. The numerical error is about ±0.06 eV, mostly from the basis.", "Spin–orbit coupling changes r²SCAN's gap by under 0.02 eV.", "The remaining notes are on the crystal's structure and ground state.", "Only estimates put some other structures of this formula higher, so one may still be lower. They rest partly on a stored DFT result in the DFT code's r²SCAN, and partly on a structure that a learned potential relaxed, and DFT didn't."]}, "run_times": {"this_property": ["G₀W₀@r²SCAN quasiparticle energies with their ground state, 6 runs (12 atoms): from 18 s (4 k-points, 346 bands, 100 eV screening cutoff) to 7.6 min (4 k-points, 1,310 bands, 260 eV screening cutoff) on 4 vCPUs (Intel Xeon), summing to 18 min.", "r²SCAN single point with band energies (12 atoms, 72 k-points, bands at 10 k-points): 11 s on 4 vCPUs (Intel Xeon).", "r²SCAN+SOC single point with band energies (12 atoms, 72 k-points, with a search for the band edges): 4.4 min on 16 vCPUs (Intel Xeon).", "Together these used 2.4 vCPU-hours."]}}